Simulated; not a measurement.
{"formula": "GeSi", "crystal": "ordered SiGe", "space_group": "F-43m", "property": "how much a point defect lowers the lattice thermal conductivity", "of": {"defect": "W on Ge's site", "site": "4a (0, 0, 0)", "charge": -2, "unpaired_electrons": 0, "guest's_distance_from_that_site_in_r²SCAN_Å": 0.0, "masses_amu": {"W": 183.8, "Ge": 72.6}, "1e20_per_cm3_as_percent_of_the_atoms": 0.21}, "series": ["Defects on Ge's site in ordered SiGe, at a charge of −2, as scatterers of heat", "W on Ge's site in ordered SiGe, at each charge, as a scatterer of heat", "W on Ge's site in different crystals, at a charge of −2, as a scatterer of heat"], "method": {"programs": "VASP 6.6.1 for the forces, phono3py 4.13 for three-phonon scattering and the Boltzmann equation, FourPhonon 1.3 for four-phonon scattering, and our own scripts for the sum over the three lowest branches, isotope scattering (by Tamura's formula), relaxations, force constants and T-matrix", "steps": ["The defect's spin and starting structure were taken from a separate search of ours in VASP, among several structures. By that search's energies in r²SCAN, set against HSE06's band edges, this is its stable charge for Fermi levels from 1.07 to 1.09 eV above the valence-band top, in a gap of 1.09 eV.", "It was relaxed in r²SCAN in supercells of 64 and 216 sites, and from r²SCAN's structure in HSE06 and in PBEsol in 64, each at that method's own lattice constants, in a uniform background charge. Since one k-point can distort a defect in the small supercell, r²SCAN relaxed it there with 4 symmetric ones, and the force that one alone then leaves was taken out of the other two methods' relaxations. Its distances and stretching constants are given for the large supercell in r²SCAN, and for the small one in the other two.", "In each of those, force constants were calculated for the guest and its first neighbours, and for any far-moved or spin-bearing atoms and their neighbours, by moves of ±0.02 Å, with symmetry used for equivalent atoms. In r²SCAN's small supercell that was done for the nearest 17 atoms, out to about the second neighbours, and every method takes the outer ones' part from there. HSE06 and PBEsol take the change from the small supercell to the large one from r²SCAN. Further out, to about 11 Å, the change in the force constants comes from the defect's strain and the pure crystal's third-order constants.", "Each phonon's rate of scattering is the T-matrix's, which holds to all orders for one defect in an endless crystal (after Mingo and others, 2010). It's averaged over the defect's orientations, multiplied by the concentration, and added to the phonon's other rates. A rate that is given for a frequency is a weighted mean over the phonons within about 12% of it, each scaled to it as the fourth power (or within about 20% and as the square, for the pure crystal's). So near a sharp resonance it can be far from the rate at that very frequency. Mass and bonds interfere, so their separate parts don't add up to the whole. A resonance here is a frequency at which one scattering channel's phase shift rises through an odd multiple of π/2, where that channel scatters as strongly as it can. It may be sharp or very broad, and is counted only if the shift goes on by at least 0.1π before it falls back. The shifts are found with the crystal's spectrum smoothed over about 0.2% of its highest frequency, so a resonance that needs a sharper feature of that spectrum, such as a flat band's edge, isn't counted. In 200 tests on coarser grids of frequencies and wavevectors, 96% gave the same result within 3%. In the others the lowest resonance moved by up to 60%, or was found on only one grid.", "The pure crystal was relaxed in each method, at 0 K and with no thermal expansion. HSE06's was relaxed in r²SCAN with the hybrid's change in the forces and stress added, as found in a supercell of 64 atoms.", "Its harmonic force constants come from moving each atom by ±0.02 Å, in r²SCAN in a supercell of 216 atoms. HSE06's and PBEsol's are those, plus the method's own difference from r²SCAN in 64 atoms. Each supercell has one k-point, away from Γ, and a cutoff of 420 eV. The host's Ge has its d shell in the PAW core. The dipoles' long-range part has VASP's Born charges in PBEsol, and the electronic permittivity in r²SCAN from our DFT code.", "Its third- and fourth-order constants were fitted to the forces in small, randomly shaken supercells, in r²SCAN and in PBEsol. HSE06 has no fit of its own. It takes r²SCAN's, with the third order multiplied by 1.01, the ratio of the two methods' cubic forces in one shaken supercell.", "The conductivity is the lattice's alone, with three-phonon, four-phonon and natural isotope scattering, and is a mean over directions unless one is named. Relaxation times were summed over a mesh of 29,791 wavevectors, except in the three lowest branches, which our own script summed over 6,000 distinct ones that crowd towards Γ. There the three- and four-phonon rates are interpolated, with the three-phonon ones near Γ calculated on meshes two and four times as fine. For longer waves than were calculated, both are taken to fall as the square of the frequency. What the full solution of the Boltzmann equation adds to the relaxation times' result was taken from a mesh of 9,261 wavevectors, and the tunnelling between branches was added."], "known_error": "This method missed our pass mark against measurements at 300 K. For 11 impurities that give few free carriers, r²SCAN's added thermal resistivity is typically off by a factor of 1.6, either way, where the mark was 1.5. The worst three are off by 2.5 to 3, and the conductivity itself typically by 22%. Of 21 pairs of their samples that differ clearly, 15 are in the right order. A twelfth impurity gave no result. It's much worse for dopants that give free carriers. For five in Si, 3C-SiC and GaN, the measured added resistivity is typically four times r²SCAN's, and can be far more, probably because the carriers' own scattering is left out. So these values aren't those of a crystal with that many free carriers. The change in the force constants is cut off beyond the nearest atoms, in every method alike. Against r²SCAN's own forces for a frozen sound wave, on ten dopants, that put the bonds' part of the scattering off by about 10% in the middle of the acoustic band, and by a typical factor of 1.5 (2.7 at worst) at the lowest frequencies tested, either way. Against published calculations of 12 defects, r²SCAN's added resistivity is within 40% for nine. For three shallow dopants it's about two to four times smaller than theirs, which we haven't explained."}, "results": {"r²SCAN": {"mean_conductivity_at_300_K_without_free_carriers_W_per_m_K": {"pure": 128, "1e17 per cm³": 127, "1e18 per cm³": 121, "1e19 per cm³": 91.6, "1e20 per cm³": 44.5, "1e21 per cm³": 16.6}, "defects_per_cm3_that_lower_it_by": {"a tenth": 2.1e+18, "half": 3.7e+19}, "with_1e20_defects_per_cm3": {"fall_at_300_K_percent": 65, "added_thermal_resistivity_at_300_K_m_K_per_kW": 15, "conductivity_at_300_K_with_part_of_the_scattering_W_per_m_K": {"the change of mass alone": 50.9, "the change of the bonds alone": 70.8}, "other_conductivities_W_per_m_K": {"at 200 K": {"pure": 194, "with_defects": 62.0}, "at 400 K": {"pure": 95.0, "with_defects": 36.3}, "at 600 K": {"pure": 61.1, "with_defects": 27.4}, "with boundaries that limit free paths to 20 nm, at 300 K": {"pure": 10.5, "with_defects": 7.38}, "with boundaries that limit free paths to 100 nm, at 300 K": {"pure": 29.5, "with_defects": 14.5}, "with boundaries that limit free paths to 1000 nm, at 300 K": {"pure": 73.1, "with_defects": 24.8}}, "below_which_half_of_the_heat_is_carried_by_relaxation_times_at_300_K": {"frequency_THz": {"pure": 2.1}, "free_path_nm": {"pure": 780}}, "mean_scattering_rates_of_phonons_at_300_K_per_ns": {"0.5 THz": {"by_the_defects": 0.042, "by_their_mass_alone": 0.024, "by_their_bonds_alone": 0.018, "in_the_pure_crystal": 0.74}, "1 THz": {"by_the_defects": 0.78, "by_their_mass_alone": 0.5, "by_their_bonds_alone": 0.28, "in_the_pure_crystal": 1.9}, "1.5 THz": {"by_the_defects": 5.8, "by_their_mass_alone": 4.5, "by_their_bonds_alone": 1.4, "in_the_pure_crystal": 2.6}, "2 THz": {"by_the_defects": 56, "by_their_mass_alone": 53, "by_their_bonds_alone": 6.1, "in_the_pure_crystal": 4.0}, "3 THz": {"by_the_defects": 120, "by_their_mass_alone": 56, "by_their_bonds_alone": 71, "in_the_pure_crystal": 22}, "4 THz": {"by_the_defects": 66, "by_their_mass_alone": 36, "by_their_bonds_alone": 38, "in_the_pure_crystal": 33}}}, "lowest_resonance": {"frequency_THz": 2.4}, "the_guest's_neighbours": [{"to": "4 Si", "distance_Å": 2.38, "stretching_constant_eV_per_Å2": 12.0}], "Ge's_neighbours_in_the_pure_crystal": [{"to": "4 Si", "distance_Å": 2.4, "stretching_constant_eV_per_Å2": 7.3}], "principal_stiffnesses_against_moving_that_atom_alone_eV_per_Å2": {"W": [21.6, 21.6, 21.6], "Ge in the pure crystal": [12.7, 12.7, 12.7]}}, "HSE06": {"mean_conductivity_at_300_K_without_free_carriers_W_per_m_K": {"pure": 133, "1e17 per cm³": 132, "1e18 per cm³": 126, "1e19 per cm³": 95.0, "1e20 per cm³": 46.7, "1e21 per cm³": 17.6}, "defects_per_cm3_that_lower_it_by": {"a tenth": 1.9e+18, "half": 3.8e+19}, "with_1e20_defects_per_cm3": {"fall_at_300_K_percent": 65, "added_thermal_resistivity_at_300_K_m_K_per_kW": 14, "conductivity_at_300_K_with_part_of_the_scattering_W_per_m_K": {"the change of mass alone": 54.1, "the change of the bonds alone": 72.1}, "other_conductivities_W_per_m_K": {"at 200 K": {"pure": 203, "with_defects": 65.5}, "at 400 K": {"pure": 99.5, "with_defects": 38.0}, "at 600 K": {"pure": 64.4, "with_defects": 28.8}, "with boundaries that limit free paths to 20 nm, at 300 K": {"pure": 10.7, "with_defects": 7.51}, "with boundaries that limit free paths to 100 nm, at 300 K": {"pure": 30.5, "with_defects": 14.8}, "with boundaries that limit free paths to 1000 nm, at 300 K": {"pure": 75.5, "with_defects": 25.2}}, "below_which_half_of_the_heat_is_carried_by_relaxation_times_at_300_K": {"frequency_THz": {"pure": 2.2}, "free_path_nm": {"pure": 810}}, "mean_scattering_rates_of_phonons_at_300_K_per_ns": {"0.5 THz": {"by_the_defects": 0.042, "by_their_mass_alone": 0.023, "by_their_bonds_alone": 0.019, "in_the_pure_crystal": 0.68}, "1 THz": {"by_the_defects": 0.78, "by_their_mass_alone": 0.49, "by_their_bonds_alone": 0.3, "in_the_pure_crystal": 1.9}, "1.5 THz": {"by_the_defects": 5.8, "by_their_mass_alone": 4.3, "by_their_bonds_alone": 1.5, "in_the_pure_crystal": 2.6}, "2 THz": {"by_the_defects": 60, "by_their_mass_alone": 50, "by_their_bonds_alone": 6.5, "in_the_pure_crystal": 3.8}, "3 THz": {"by_the_defects": 120, "by_their_mass_alone": 57, "by_their_bonds_alone": 79, "in_the_pure_crystal": 22}, "4 THz": {"by_the_defects": 68, "by_their_mass_alone": 36, "by_their_bonds_alone": 42, "in_the_pure_crystal": 30}}}, "lowest_resonance": {"frequency_THz": 2.3}, "the_guest's_neighbours": [{"to": "4 Si", "distance_Å": 2.37, "stretching_constant_eV_per_Å2": 12.3}], "Ge's_neighbours_in_the_pure_crystal": [{"to": "4 Si", "distance_Å": 2.4, "stretching_constant_eV_per_Å2": 7.7}], "principal_stiffnesses_against_moving_that_atom_alone_eV_per_Å2": {"W": [21.9, 21.9, 21.9], "Ge in the pure crystal": [13.1, 13.1, 13.1]}}, "PBEsol": {"mean_conductivity_at_300_K_without_free_carriers_W_per_m_K": {"pure": 107, "1e17 per cm³": 107, "1e18 per cm³": 101, "1e19 per cm³": 77.1, "1e20 per cm³": 39.5, "1e21 per cm³": 15.1}, "defects_per_cm3_that_lower_it_by": {"a tenth": 1.9e+18, "half": 4.1e+19}, "with_1e20_defects_per_cm3": {"fall_at_300_K_percent": 63, "added_thermal_resistivity_at_300_K_m_K_per_kW": 16, "conductivity_at_300_K_with_part_of_the_scattering_W_per_m_K": {"the change of mass alone": 47.5, "the change of the bonds alone": 56.4}, "other_conductivities_W_per_m_K": {"at 200 K": {"pure": 168, "with_defects": 55.4}, "at 400 K": {"pure": 77.5, "with_defects": 31.8}, "at 600 K": {"pure": 48.1, "with_defects": 23.5}, "with boundaries that limit free paths to 20 nm, at 300 K": {"pure": 9.7, "with_defects": 6.74}, "with boundaries that limit free paths to 100 nm, at 300 K": {"pure": 26.1, "with_defects": 12.9}, "with boundaries that limit free paths to 1000 nm, at 300 K": {"pure": 61.0, "with_defects": 21.6}}, "below_which_half_of_the_heat_is_carried_by_relaxation_times_at_300_K": {"frequency_THz": {"pure": 1.9}, "free_path_nm": {"pure": 840}}, "mean_scattering_rates_of_phonons_at_300_K_per_ns": {"0.5 THz": {"by_the_defects": 0.063, "by_their_mass_alone": 0.03, "by_their_bonds_alone": 0.032, "in_the_pure_crystal": 0.9}, "1 THz": {"by_the_defects": 1.2, "by_their_mass_alone": 0.67, "by_their_bonds_alone": 0.51, "in_the_pure_crystal": 2.1}, "1.5 THz": {"by_the_defects": 11, "by_their_mass_alone": 7.6, "by_their_bonds_alone": 2.9, "in_the_pure_crystal": 2.7}, "2 THz": {"by_the_defects": 170, "by_their_mass_alone": 110, "by_their_bonds_alone": 31, "in_the_pure_crystal": 7.5}, "3 THz": {"by_the_defects": 89, "by_their_mass_alone": 32, "by_their_bonds_alone": 69, "in_the_pure_crystal": 34}, "4 THz": {"by_the_defects": 71, "by_their_mass_alone": 31, "by_their_bonds_alone": 56, "in_the_pure_crystal": 35}}}, "lowest_resonance": {"frequency_THz": 2.1}, "the_guest's_neighbours": [{"to": "4 Si", "distance_Å": 2.37, "stretching_constant_eV_per_Å2": 12.3}], "Ge's_neighbours_in_the_pure_crystal": [{"to": "4 Si", "distance_Å": 2.41, "stretching_constant_eV_per_Å2": 7.2}], "principal_stiffnesses_against_moving_that_atom_alone_eV_per_Å2": {"W": [20.9, 20.9, 20.9], "Ge in the pure crystal": [12.0, 12.0, 12.0]}}}, "agreement": "At 300 K, 1e20 of these defects per cm³ lower the mean conductivity by 65% in r²SCAN, 65% in HSE06 and 63% in PBEsol. So the methods agree closely on the added resistivity, whose largest value is 1.15 times the smallest. Beside that of the Ge that it replaces, the guest's mean stiffness is 70% higher in r²SCAN, 67% higher in HSE06 and 74% higher in PBEsol. In r²SCAN and HSE06 the change of mass alone scatters more than that of the bonds; in PBEsol the changes of mass and of the bonds scatter about equally. The lowest resonance is at 2.4 THz in r²SCAN, 2.3 THz in HSE06 and 2.1 THz in PBEsol.", "structure": {"host": {"cell_in_Å": {"r²SCAN": {"a": 5.553}, "HSE06": {"a": 5.546}, "PBEsol": {"a": 5.56}}, "sites_in_r²SCAN": [["Ge", "4a", 0.0, 0.0, 0.0], ["Si", "4c", 0.25, 0.25, 0.25]], "starting_structure": "a calculated one from the Materials Project"}, "the_guest's_place_in_r²SCAN_as_fractions_of_the_cell": [0.0, 0.0, 0.0], "nearby_atoms_in_r²SCAN_in_Å_from_the_guest_with_x_along_a_and_y_in_the_plane_of_a_and_b": [["W", 0.0, 0.0, 0.0], ["Si", 1.37, 1.37, 1.37], ["Si", -1.37, -1.37, 1.37], ["Si", -1.37, 1.37, -1.37], ["Si", 1.37, -1.37, -1.37], ["Ge", 2.78, 2.78, 0.01], ["Ge", -2.78, -2.78, 0.01], ["Ge", -2.78, 0.01, -2.78], ["Ge", -0.01, 2.78, -2.78], ["Ge", 2.78, 0.01, 2.78], ["Ge", -0.01, -2.78, 2.78], ["Ge", 2.78, -2.78, -0.01], ["Ge", 0.01, -2.78, -2.78], ["Ge", 2.78, -0.01, -2.78], ["Ge", -2.78, 2.78, -0.01], ["Ge", -2.78, -0.01, 2.78], ["Ge", 0.01, 2.78, 2.78]]}, "notes": {"on all the methods": ["These values are for this defect alone, spread at random, with no clusters or precipitates. The higher concentrations may be far more than the crystal can dissolve.", "A charged defect comes with free carriers or with other defects that balance its charge, and their own scattering is left out, as is any heat that carriers conduct. For a shallow dopant, the free carriers can scatter more than the dopant does.", "Spin–orbit coupling is left out.", "In r²SCAN, the added resistivity at 1e20 per cm³ changes by 1.4% without the finest mesh of wavevectors, by relaxation times, and by 6.3% if the second neighbours' own force constants come from the strain alone.", "In the small supercell, one k-point leaves a force of up to 0.17 eV/Å in r²SCAN on the structure that was relaxed with several. So the defect feels its periodic images strongly there, and the other methods' differences from r²SCAN are less sure.", "The real material's atoms are disordered, which scatters phonons strongly. This ordered model conducts much better, so a defect lowers its conductivity by a larger share.", "The pure crystal's own force constants and scattering rates were calculated once beforehand, in 105 core-hours, which the runs below leave out.", "VASP prints its BRMIX warning once in a charged cell's first, rough run, since that starts from neutral atoms' density. That one is harmless."], "on r²SCAN": ["Left free, it lost some of the symmetry of r²SCAN's structure in the small supercell, but gained only 3 meV by that. The single k-point lacks that symmetry too and is the likely cause, so it was relaxed again with the symmetry held, and that is the structure used."]}, "run_times": ["r²SCAN relaxation in VASP, 3 runs (64 to 216 atoms): 336 to 1,062 s each on 32 vCPUs (AMD EPYC).", "r²SCAN relaxation in VASP (64 atoms): 55 s on 16 vCPUs (AMD EPYC).", "r²SCAN force constants in VASP (64 atoms): 467 s on 16 vCPUs (AMD EPYC).", "the change in the force constants, and the supercell's stability, 4 runs: 2 to 3 s each on 4 vCPUs (AMD EPYC, Intel Xeon).", "r²SCAN force constants in VASP, 2 runs (216 atoms): 1,380 to 1,438 s each on 32 vCPUs (Intel Xeon).", "the change in the force constants, matched between the supercells, 3 runs: 1 to 2 s each on 4 vCPUs (Intel Xeon).", "the T-matrix, and the Boltzmann equation in phono3py, 3 runs: 319 to 332 s each on 16 vCPUs (AMD EPYC, Intel Xeon).", "the scattering's phase shifts, for any resonances, 3 runs: 78 to 91 s each on 16 vCPUs (AMD EPYC, Intel Xeon).", "HSE06 relaxation in VASP (64 atoms): 236 s on 16 vCPUs (AMD EPYC).", "HSE06 force constants in VASP (64 atoms): 1,421 s on 16 vCPUs (AMD EPYC).", "PBEsol relaxation in VASP (64 atoms): 61 s on 16 vCPUs (AMD EPYC).", "PBEsol force constants in VASP (64 atoms): 161 s on 16 vCPUs (AMD EPYC)."]}